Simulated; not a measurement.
{"material": "amorphous Ga₇₉Ge₂₁ oxide", "nominal_atomic_percent": {"Ga": 30.33, "Ge": 8.06, "O": 61.61}, "how_its_cells_were_made": "The learned potential PET-MAD-S 1.6 cooled 6 melts of about 99 atoms (starting temperature 3200 to 3600 K) at 71 to 80 K/ps, with its pressure corrected to DFT's, to 45% of their starting temperature, and then to 300 K in a few ps. VASP, in r²SCAN+rVV10 without spin, then relaxed each glass's atoms and volume at 0 K. Springs kept the hot anions from pairing. So fast a quench leaves more disorder than a real glass has, and the composition may really crystallise or unmix.", "cell": "Number 5 of 6. One cell's values scatter about the glass's.", "atoms_in_the_cell": {"Ga": 30, "Ge": 8, "O": 61}, "structure": {"method": "A learned potential's quench, last relaxed in r²SCAN+rVV10 by our DFT code.", "cubic_cell_side_angstrom": 10.662, "positions_angstrom": {"Ga": [[1.58, 9.98, 10.51], [0.75, 9.63, 4.53], [1.54, 7.14, 9.44], [5.65, 2.25, 5.73], [1.76, 4.03, 9.01], [1.94, 7.08, 2.28], [5.03, 0.2, 10.65], [0.44, 3.97, 1.68], [6.0, 4.15, 8.35], [7.02, 3.97, 3.23], [0.18, 3.33, 6.76], [6.01, 3.14, 0.78], [7.99, 4.49, 6.02], [3.23, 0.34, 4.65], [4.0, 8.41, 0.63], [10.57, 5.8, 4.63], [4.05, 6.91, 8.33], [7.09, 9.88, 2.09], [7.64, 7.13, 4.09], [8.02, 10.33, 9.61], [3.36, 2.21, 7.47], [10.17, 0.47, 8.04], [2.79, 2.41, 0.49], [5.43, 10.29, 7.66], [6.18, 6.16, 10.28], [0.54, 0.61, 2.16], [2.33, 9.74, 7.52], [6.5, 10.16, 4.89], [8.93, 4.15, 9.36], [6.48, 7.14, 6.9]], "Ge": [[2.94, 5.82, 5.52], [9.02, 8.59, 6.39], [3.6, 4.39, 2.81], [8.9, 7.43, 9.22], [8.63, 5.88, 1.4], [4.35, 8.14, 3.78], [8.7, 1.9, 0.71], [9.94, 8.69, 2.21]], "O": [[2.25, 9.85, 5.71], [2.62, 8.11, 8.23], [9.75, 4.3, 5.55], [7.95, 8.55, 10.11], [5.87, 7.43, 3.56], [3.92, 1.85, 5.34], [7.85, 0.33, 0.81], [5.32, 4.02, 2.42], [8.33, 7.33, 7.5], [1.95, 7.92, 0.41], [10.56, 7.52, 8.87], [5.58, 4.35, 10.14], [3.38, 8.49, 2.36], [4.71, 1.85, 0.65], [6.95, 3.3, 4.95], [1.25, 5.81, 5.88], [8.26, 5.42, 3.2], [4.69, 7.22, 10.12], [3.01, 2.62, 9.28], [9.85, 7.14, 1.22], [3.72, 0.35, 7.67], [8.18, 8.45, 2.65], [7.82, 2.89, 10.17], [0.65, 5.3, 2.97], [7.43, 8.7, 5.51], [1.07, 10.34, 8.73], [10.39, 1.6, 6.68], [0.0, 9.77, 0.95], [5.33, 8.47, 7.43], [5.58, 9.5, 1.12], [0.69, 8.08, 3.24], [1.79, 0.89, 0.79], [9.41, 0.96, 9.71], [10.02, 10.22, 3.32], [6.92, 6.13, 1.25], [4.66, 9.72, 4.53], [6.23, 0.16, 9.23], [6.87, 0.39, 3.43], [3.24, 5.85, 1.92], [5.08, 3.0, 7.33], [3.01, 7.26, 4.47], [10.54, 4.06, 8.5], [7.47, 2.76, 1.92], [2.56, 5.69, 9.03], [9.53, 4.5, 0.77], [8.27, 5.88, 9.77], [4.16, 6.06, 6.7], [10.55, 9.31, 6.12], [8.74, 9.9, 7.79], [3.59, 4.52, 4.54], [7.76, 3.98, 7.76], [3.5, 9.89, 10.26], [6.99, 5.97, 5.57], [5.96, 6.04, 8.34], [2.63, 3.04, 2.31], [2.01, 3.42, 7.08], [6.32, 0.6, 6.34], [1.46, 3.79, 0.19], [9.36, 7.19, 4.96], [10.17, 2.16, 1.75], [1.79, 0.3, 3.54]]}}, "density": {"method": "The volume that VASP's r²SCAN+rVV10 gave after the learned potential's quench.", "known_error": "It was 4% from the measured density (root mean square) in 45 oxide glasses and dense films.", "g_per_cm3": 5.0}, "thermal_conductivity": {"method": "Calculated by the harmonic theory of Allen and Feldman, in r²SCAN+rVV10 without spin, by our plane-wave PAW DFT code. That relaxed the cell's atoms again at its volume, to 0.003 eV/Å, and found its force constants by perturbation theory, at 500 eV and Γ. They were interpolated to 4×4×4 wavevectors, with the long-ranged forces of the Born charges. A mode's diffusivity sums its couplings to the others by the heat flux, and we gave that sum's delta function a Gaussian's standard deviation of 1.1 meV, which is four spacings of the lower half of the modes. The modes have Bose–Einstein statistics, and the structure is frozen at every temperature. Anharmonicity, the long free paths of sound waves, any electrons' heat and a film's interfaces are left out.", "known_error": "It usually reads low, and it failed its check on films. For about 55 bulk oxide glasses at room temperature, it gave a median 0.8 of the measured value, and 0.65 to 1.1 for eight in ten. About a quarter of those were measured as diffusivities, which we multiplied by our own heat capacities. For 19 oxide and nitride films the median was 0.8 too, but that range was 0.5 to 1.6, and it predicted the changes between one laboratory's films no better than assuming none. In–Zn and In–Ga–Zn oxides read 0.45 to 0.75, and no oxide of Hf or Zr could be checked. Other temperatures are nearly unchecked, and the cold values can be much lower still, as Si₃N₄'s was at 100 K.", "cautions": ["Some of these results are doubtful; see the notes after them."], "at_300_k_w_per_m_k": 0.832, "along_x_y_and_z_at_300_k_w_per_m_k": [0.823, 0.809, 0.865], "by_temperature_w_per_m_k": {"100 K": 0.467, "150 K": 0.619, "200 K": 0.717, "250 K": 0.785, "300 K": 0.832, "400 K": 0.892, "500 K": 0.926, "600 K": 0.946}, "notes_on_the_results": {"cautions": ["In this cell, some interpolated modes away from Γ are imaginary, and are left out."]}}, "dielectric_response": {"method": "Perturbation theory in r²SCAN+rVV10 by our DFT code, on a shifted 2×2×2 mesh, with the ions' part from the harmonic modes at Γ. One soft mode can dominate that part in a cell.", "known_error": "These weren't themselves checked against measurements. In 356 oxide cells both constants were a median 2% above those of a method in VASP, whose static constant erred by about 25% against measured oxides. That one was 1.6 to 1.8 times too high for five of nine films with much La or Zr, and only 0.4 to 0.6 of the four highest measured constants, those of Nb₂O₅, SrTa₂O₆, LaLuO₃ and a bismuth borate.", "electronic_dielectric_constant": 3.44, "static_dielectric_constant": 12.8, "mean_born_charges_e": {"Ga": 2.97, "Ge": 3.49, "O": -1.92}}, "run_times": ["r²SCAN+rVV10 relaxation, perturbation theory with a field and Allen–Feldman sums in our DFT code (99 atoms): 496 s on 16 vCPUs (AMD EPYC)."]}